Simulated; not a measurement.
{"formula": "Ti2Ni3Si", "space_group": "P6_3/mmc", "property": "optical response and colour of a metal", "method": {"name": "r²SCAN", "program": "dft", "known_error": "In our tests on 21 metals, its reflectance near 633 nm missed the measured one by 4 percentage points in the median, but by 19 to 28 in copper, TiN and AuAl₂, and in an earlier test by 38 in VN."}, "notes": ["The spectrum is that of independent particles, without local fields or spin–orbit coupling. The free electrons' damping isn't calculated, but taken as 0.1 eV. The transitions between bands are smeared by 0.1 eV, and their lifetimes, which would smooth peaks and dips, are left out.", "A reflectance is a flat surface's at normal incidence, and the colour is that of its mirror reflection in daylight. They and ε are means over polarisations. The film is free-standing and has that mean ε, and the sunlight is AM1.5G. The sphere is far smaller than the wavelength, and a value for a range is a mean over photon energy.", "These are the figures of the magnetic order that is given, and can change much with that order. The plasma energy and colour can be far off if the moments are false.", "The lowest plasmon is taken as the first energy at which ε₁ rises through zero with an ε₂ under 2, or under 5 if that zero is sharp. The strongest peak of energy loss can lie far higher. Over 8 eV ε₁ often grazes zero, so the plasmon can be many eV wide, and another zero could have counted. Its energy hasn't been tested against measurement.", "The remaining notes are on the crystal's structure and ground state.", "r²SCAN can give a metal moments that are too large, or that the real one lacks, and can choose the wrong order."], "values": {"unscreened_plasma_energy_of_free_electrons_eV": 3.29, "least_unscreened_plasma_energy_over_polarisations_eV": 2.71, "polarisation_of_plasmon_and_onset": "along c", "lowest_plasmon_eV": 18.25, "interband_onset_eV": null, "reflectance_percent": {"450 nm": 57, "550 nm": 58, "633 nm": 57, "650 nm": 57}, "permittivity_at_633_nm": {"ε1": 0.08, "ε2": 25}, "interband_ε2": {"0.5 eV": 85, "0.75 eV": 63, "1 eV": 42, "1.25 eV": 32, "1.5 eV": 28, "2 eV": 25, "3 eV": 15, "5 eV": 7.3}, "colour_CIELAB": {"L*": 81, "a*": -1, "b*": 1, "C*": 1}, "sunlight_absorbed_by_an_opaque_piece_percent": 39, "daylight_through_a_10_nm_film_percent": 18, "width_of_hyperbolic_range_eV": 0.0, "absorption_of_a_small_sphere_in_water_um2_per_um3": {"400 to 700 nm": 13, "700 to 1350 nm": 4.5}, "mean_interband_ε2_from_800_to_2500_nm": 47}, "structure": {"cell": {"a": 4.794, "c": 7.462}, "sites": [["Ti", "4f", "1/3", "2/3", 0.0622], ["Ni", "6h", 0.8305, 0.661, 0.25], ["Si", "2a", 0, 0, 0]], "relaxed_in": "r²SCAN", "starting_structure": "a calculated one from the Materials Project"}, "ground_state": {"method": "r²SCAN", "program": "dft", "energy_above_hull_meV_per_atom": 19, "magnetic_order": "ferromagnetic"}, "notes_on_the_results": {"notes": ["The free electrons' plasma energy is 3.29 eV (2.7 across c and 4.2 along c). The plasmon is given for light polarised along c, where the crystal conducts best. That polarisation's ε₁ first rises through zero at 1.69 eV, but with an ε₂ of 18 that is too damped to count as a plasmon. The lowest zero that is sharp, or has little loss, is the plasmon at 18.25 eV.", "For light polarised along c, the ε₂ of the transitions between bands is already over 1 at 0.3 eV, the lowest energy that is looked at, so no onset is given. A clear window, in which it stays under 1 just above the plasmon, is looked for only where the plasmon lies under 5 eV.", "At 633 nm, by axis, ε is −1.6 + 27i across c and 3.4 + 22i along c. Depending on the polarisation, it reflects 60% across c and 53% along c, a contrast of 7 points.", "The absorption of a small sphere of it in water has no strong, clear peak between 0.5 and 5 eV, but rises to 70 μm² per μm³ by 5 eV. The sphere's plasmon needs ε₁ near −3.5 and a small ε₂.", "From 1.72 eV to 2.41 eV, ε₁ is negative for one polarisation and positive for another, and that is the widest of several such stretches. But to count as hyperbolic it has to be larger in size than ε₂ in both, and no such range is 0.05 eV wide. Within that stretch it comes nearest at 2.15 eV, where ε is −4.3 + 24i across c and 4.3 + 24i along c."]}, "run_times": {"this_property": ["r²SCAN single point with independent-particle optics (12 atoms, 968 k-points, 184 bands, k·p interpolation between the k-points, spin-polarised): 1.7 min on 16 vCPUs (AMD EPYC)."]}}